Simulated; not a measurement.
{"formula": "TbSF", "space_group": "P4/nmm", "property": "point defect", "of": {"defect": "interstitial S"}, "method": {"name": "HSE06 supercell at one k-point, with the atoms held where r²SCAN left them after a search in PBEsol, and corrected for its size", "program": "VASP 6.6.1, with our DFT code for the band gap and the permittivities, and pydefect 0.10.1 for the correction"}, "notes": ["Charges from +2 to −2 were calculated, in a supercell of 48 atoms whose images lie 10.2 Å apart. There, at one mean-value k-point, away from Γ, VASP relaxed 22 defect structures with PBEsol, and then, with r²SCAN, the best at each charge that the defect held. A relaxation stops, often at its first step in the second functional, once it is predicted to gain under 4 meV more in the first or 8 meV in the second, and that gain is counted. One that runs out of steps may have up to 50 meV left. The size correction (after Kumagai and Oba) uses a static permittivity of 13.9 to 15.7 by axis.", "A real Tb ion may take a hole itself, and turn tetravalent, so a state or level that has holes on other atoms may not be real.", "Each charge's spin was chosen at a k-point that splits degenerate levels, and in PBEsol unless another came close there, so a higher one may be the true one. Only its likeliest places were calculated, so a lower one may have been missed. Only the nearest neighbours are listed, so longer bonds may be left out.", "The remaining notes are on the crystal's structure and ground state.", "Tb is calculated as trivalent, with its 4f electrons held in the core, so their moment and levels are left out. Its PAW file is pslibrary's, regenerated with an added f projector that was set by agreement with VASP.", "Tb's filled 4f level can really lie above the anions' bands, and narrow the gap greatly.", "The gap in r²SCAN is typically 20 to 30% too narrow, by our tests."], "caution": "Some of these results are doubtful; see the notes after them.", "structure": {"origin_choice": 2, "cell": {"a": 3.791, "c": 6.813}, "sites": [["Tb", "2c", 0.25, 0.25, 0.2265], ["S", "2c", 0.25, 0.25, 0.6459], ["F", "2a", 0.75, 0.25, 0]], "relaxed_in": "r²SCAN", "starting_structure": "a measured one from the Crystallography Open Database"}, "values": {"host_band_gap_eV": 2.17}, "ground_state": {"method": "r²SCAN", "program": "our DFT code", "energy_above_hull_meV_per_atom": 0, "magnetic_order_without_4f_moments": "none"}, "notes_on_the_results": {"notes": ["VASP then ran HSE06 on three of the defect's structures and on the perfect cell, with the atoms held. Those are the states that were stable in r²SCAN or might become so, and the hybrid hasn't tested any other charge. The valence-band top is the perfect cell's highest level, moved by r²SCAN's step from its k-point to the true top, and the gap of 2.2 eV is HSE06's by our DFT code. The 4f electrons of Tb are held in the core, so any band edge, level or trapping that they would bring is left out.", "As the Fermi level rises through the gap, the defect's charge goes from +2 to +1, then 0. (+2/+1) lies 0.53 eV above the valence-band top and 1.64 eV below the conduction-band bottom. (+1/0) lies 0.68 eV above the valence-band top and 1.49 eV below the conduction-band bottom. No negative state was found to be stable in the gap.", "Counting from the valence-band top, the study from r²SCAN's energies, in the same gap, has (+2/+1) at 0.45 eV; (+1/0) at 0.73 eV.", "At a charge of 0, it has 2 S at 2.01 to 2.40 Å, and one S atom has moved 0.8 Å away from it. At a charge of +1, with one unpaired electron and 48% of the atoms' spin on one S, it has 2 S at 2.00 to 2.35 Å, and one S atom has moved 0.7 Å away from it. At a charge of +2, it has 3 S at 2.02 to 2.31 Å.", "The charge +1 is stable by only 0.08 eV, which is within this method's error, so it may not be stable at all."], "on_the_method": {"known_error": "This sort of defect wasn't checked systematically, but donors' levels deeper than 0.1 eV were 0.3 eV from measured ones on average, and anion vacancies' 0.5 eV."}}, "run_times": {"this_property": ["Our DFT code, r²SCAN single point (6 atoms, 100 k-points): 4 s on 4 vCPUs (AMD EPYC).", "Our DFT code, HSE06 single point (6 atoms, 108 k-points): 9 s on 16 vCPUs (AMD EPYC).", "Our DFT code, r²SCAN single point with band energies (6 atoms, 216 k-points, bands at 4 k-points): 4 s on 4 vCPUs (AMD EPYC).", "Our DFT code, r²SCAN DFPT Γ-point phonons, permittivity and Born charges with their ground state (6 atoms, 150 k-points, 600-point k-mesh for the field's response in a reduced basis, 1,568-point k-mesh for the sum of the electric susceptibility): 98 s on 4 vCPUs (AMD EPYC).", "pydefect, finite-size charge corrections, 19 runs: 2 to 3 s each on 4 vCPUs, summing to 48 s.", "Its runs, timed or not, include those on the perfect crystal, and the semilocal search for the defect's structures."]}}